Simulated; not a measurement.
{"formula": "LuNbO4", "space_group": "C2/c", "property": "point defect", "of": {"defect": "N on O's site", "site": ["O", "8f", 0.2499, 0.0324, 0.793]}, "method": {"name": "HSE06 supercell at one k-point, with the atoms held where r²SCAN left them after a search in PBEsol, and corrected for its size", "program": "VASP 6.6.1, with our DFT code for the band gap and the permittivities, and pydefect 0.10.1 for the correction", "known_error": "Only two deep acceptors' levels were checked, which were 0.06 and 0.13 eV deeper than measured."}, "notes": ["In such a compound of Nb, HSE06's gap may be too wide as well as too narrow, and the levels' depths err with it.", "The remaining notes are on the crystal's structure and ground state.", "In a wide-gap oxide of Ti, V, Nb, Ta, Mo or W, the gap in r²SCAN is typically 0 to 15% below the measured edge of absorption, by our tests."], "caution": "Some of these results are doubtful; see the notes after them.", "values": {"host_band_gap_eV": 5.23, "stable_charges": null, "transition_levels": [{"charges": "+3/+2", "above_valence_band_eV": 1.16, "below_conduction_band_eV": 4.06}, {"charges": "+2/-1", "above_valence_band_eV": null, "below_conduction_band_eV": null}]}, "structure": {"cell": {"a": 7.014, "b": 10.833, "c": 5.054, "beta": 132.17}, "sites": [["Lu", "4e", 0, 0.1282, 0.25], ["Nb", "4e", 0, 0.6097, 0.25], ["O", "8f", 0.1651, 0.2881, 0.6631], ["O", "8f", 0.2499, 0.0324, 0.793]], "relaxed_in": "r²SCAN", "starting_structure": "a calculated one from the Materials Project"}, "ground_state": {"method": "r²SCAN", "program": "our DFT code", "energy_above_hull_meV_per_atom": 0, "magnetic_order": "none"}, "notes_on_the_results": {"notes": ["Charges from +3 to −1 were calculated, in a supercell of 60 atoms whose images lie 9.7 Å apart. There, at one mean-value k-point, away from Γ, VASP relaxed 17 defect structures with PBEsol, and then, with r²SCAN, the best at each charge that the defect held. A relaxation stops, often at its first step in the second functional, once it is predicted to gain under 4 meV more in the first or 8 meV in the second, and that gain is counted. One that runs out of steps may have up to 50 meV left. The size correction (after Kumagai and Oba) uses a static permittivity of 14 to 30 by axis. Of two sites it is on the one that is lowest at a charge of −1, by 0.14 eV in PBEsol. Its other charges were started only there, and on another site its levels may differ.", "VASP then ran HSE06 on five of the defect's structures and on the perfect cell, with the atoms held. Those are the states that were stable in r²SCAN or might become so, and the hybrid hasn't tested any other charge. The valence-band top is the perfect cell's highest level, moved by r²SCAN's step from its k-point to the true top, and the gap of 5.2 eV is HSE06's by our DFT code.", "The study in r²SCAN has these doubts. The closed shell at a charge of +1 came out unstable beside a stable open one, from whose structure it wasn't started. So a lower form or spin of it may have been missed, and its energy and levels aren't settled. The hybrid ran only on its structures, so a level beside a charge of +1 isn't settled here either.", "As the Fermi level rises through the gap, the defect's charge seems to go from +3 to +2, then −1. (+3/+2) lies 1.16 eV above the valence-band top and 4.06 eV below the conduction-band bottom. (+2/−1) isn't settled, and came out 1.89 eV above the valence-band top and 3.34 eV below the conduction-band bottom. It takes more than one electron at once (negative U), and there the charge +1 lies 0.04 eV higher and 0 lies 0.17 eV higher.", "Counting from the valence-band top, the study from r²SCAN's energies, in the same gap, has (+3/+2) at 1.16 eV; (+2/−1) at 1.82 eV. Not all of that study's levels are settled.", "At a charge of −1, it has 2 Nb at 1.90 to 2.24 Å and 2 Lu at 2.28 to 2.34 Å, where O had 1 Nb at 1.92 Å and 2 Lu at 2.28 to 2.37 Å. At a charge of +2, with one unpaired electron and 65% of the atoms' spin on one N, it has 1 O at 1.38 Å, 1 Nb at 2.09 Å and 1 Lu at 2.31 Å, where O had 1 Nb at 1.92 Å and 2 Lu at 2.28 to 2.37 Å (of which 1 Lu is now 3.44 Å away), and lies 1.2 Å off the site. At a charge of +3, it has 1 O at 1.27 Å and 1 Lu at 2.40 Å, where O had 1 Nb at 1.92 Å and 2 Lu at 2.28 to 2.37 Å (of which 1 Lu is now 3.65 Å away and 1 Nb is now 2.13 Å away), and lies 1.4 Å off the site.", "At a charge of +3, HSE06 leaves a force of 1.7 eV/Å, net of any in the perfect cell, on an atom, so that state might gain up to some tenths of an eV by relaxing.", "No charge more positive than +3 was calculated, though it may reach one, so a level may be missing. Only the nearest neighbours are listed, so longer bonds may be left out."]}, "run_times": {"this_property": ["Our DFT code, r²SCAN single point (12 atoms, 75 k-points): 7 s on 4 vCPUs (AMD EPYC).", "Our DFT code, HSE06 single point with band energies (12 atoms, 45 k-points, bands at 6 k-points): 54 s on 16 vCPUs (AMD EPYC).", "Our DFT code, r²SCAN single point with band energies (12 atoms, 128 k-points, bands at 4 k-points): 8 s on 4 vCPUs (AMD EPYC).", "Our DFT code, r²SCAN DFPT Γ-point phonons, permittivity and Born charges with their ground state (12 atoms, 75 k-points, further k-points of its own for the field's response): 22 s on 16 vCPUs (AMD EPYC).", "pydefect, finite-size charge corrections, 22 runs: 2 to 3 s each on 4 vCPUs, summing to 55 s.", "Its runs, timed or not, include those on the perfect crystal, and the semilocal search for the defect's structures."]}}